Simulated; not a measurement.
{"formula": "Cu3ZnFe4O12", "space_group": "Im-3", "property": "plasma frequency and Fermi velocity", "method": {"name": "r²SCAN+U (U = 3 eV on Cu and 2.5 eV on Fe)", "program": "The DFT code and BoltzTraP2 26.3.1", "known_error": "In our tests on 28 metals, its plasma frequencies missed the measured ones by 13% in the median and were mostly too high, most of all in the magnets Fe and FeSn, at 1.7 and 2.6 times the measured."}, "notes": ["BoltzTraP2 interpolated the bands from 1483 irreducible k-points. The sums over the Fermi surface are at 300 K, without spin–orbit coupling, averaged over magnetic domains. The plasma frequency is Drude's, unscreened. All electrons are taken to have one mean free path λ, which isn't calculated. Correlations that make electrons heavier are left out.", "These figures depend on the U, and this method can leave a real Mott insulator metallic.", "These are the figures of the magnetic order that is given, and can change much with that order.", "The remaining notes are on the crystal's structure and ground state.", "r²SCAN+U can choose the wrong magnetic order, or give one to a crystal that really has none."], "caution": "Some of these results are doubtful; see the notes after them.", "structure": {"cell": {"a": 7.308}, "sites": [["Cu", "6b", 0, 0.5, 0.5], ["Zn", "2a", 0, 0, 0], ["Fe", "8c", 0.25, 0.25, 0.25], ["O", "24g", 0, 0.1684, 0.3107]], "relaxed_in": "r²SCAN+U (U = 3 eV on Cu and 2.5 eV on Fe)", "starting_structure": "a calculated one from the Alexandria database"}, "values": {"plasma_frequency_eV": 0.99, "rms_fermi_velocity_1e5_m_per_s": 2.22, "resistivity_times_mean_free_path_1e-16_ohm_m2": 113, "spin_polarisation_of_current_percent": 100}, "ground_state": {"method": "r²SCAN+U", "program": "dft", "energy_above_hull_meV_per_atom": 156, "magnetic_order": "ferrimagnetic"}, "notes_on_the_results": {"notes": ["The mean plasma frequency is 0.99 eV for the majority spin and 0.00 eV for the minority spin, which add in squares. In these sums the two spins have 0.07 and 0.00 states per eV and atom. With one relaxation time, the current's spin polarisation is 100%, in favour of the majority spin.", "In this method it has few carriers, whose number rests on a slight overlap of the bands, so these figures are only rough.", "The remaining notes are on the crystal's structure and ground state.", "In its magnetic order, a distortion strains the crystal by up to 0.6% and shifts atoms by up to 0.05 Å, which is averaged out in the structure that is given.", "The crystal comes out as a metal with its U, which suits insulators: a U favours moments, and an order of charges or orbitals that would open a gap can be missed."]}, "run_times": {"this_property": ["r²SCAN+U single point with band energies, 11 runs (20 atoms, 8×8×8 k-mesh, spin-polarised): from 40 s (bands at 226 k-points) to 2.0 min (bands at 371 k-points) on 16 vCPUs, summing to 16 min.", "BoltzTraP2, band interpolation and Boltzmann transport, 4 runs (20 atoms, 8 bands): from 4 s (226 irreducible k-points) to 11 s (1,483 irreducible k-points) on 4 vCPUs (Intel Xeon), summing to 24 s.", "Together these used 4.2 vCPU-hours."]}}